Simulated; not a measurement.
{"formula": "Ca2B5O9Br", "space_group": "Pnn2", "property": "band gap under pressure", "method": {"name": "r²SCAN, from cells of slightly less and more volume with the shape and atoms relaxed, at 0 K", "program": "dft", "known_error": "In our tests of r²SCAN on nine mostly stiff crystals without moments, the gap's dE/d ln V was on average 1.0 eV from the measured one and its dE/dP 7 meV per GPa, though a soft crystal's error per GPa can be many times that."}, "notes": ["The remaining notes are on the crystal's structure and ground state.", "The gap in r²SCAN is typically 20 to 30% too narrow, by our tests."], "structure": {"cell": {"a": 11.272, "b": 11.417, "c": 6.269}, "sites": [["Ca", "4c", 0.0364, 0.2476, 0], ["Ca", "4c", 0.2456, 0.4662, 0.332], ["B", "4c", 0.0159, 0.7672, 0.4555], ["B", "4c", 0.1812, 0.7269, 0.6917], ["B", "4c", 0.2067, 0.1916, 0.5182], ["B", "4c", 0.2244, 0.8053, 0.3318], ["B", "4c", 0.2465, 0.5265, 0.7909], ["O", "4c", 0.0516, 0.7396, 0.6562], ["O", "4c", 0.0961, 0.7859, 0.2958], ["O", "4c", 0.0996, 0.2287, 0.3954], ["O", "4c", 0.1951, 0.7523, 0.9146], ["O", "4c", 0.2023, 0.2111, 0.7447], ["O", "4c", 0.2169, 0.6062, 0.6348], ["O", "4c", 0.2197, 0.0613, 0.4897], ["O", "4c", 0.2399, 0.4138, 0.7229], ["O", "4c", 0.2486, 0.8119, 0.5619], ["Br", "2a", 0, 0, 0.9242], ["Br", "2b", 0, 0.5, 0.1584]], "relaxed_in": "r²SCAN", "starting_structure": "a measured one from the Crystallography Open Database"}, "values": {"gap_slope_with_pressure_meV_per_GPa": 114, "gap_slope_with_log_volume_eV": -8.1, "least_direct_gap_slope_with_log_volume_eV": -8.1, "hydrostatic_bulk_modulus_GPa": 70.8}, "ground_state": {"method": "r²SCAN", "program": "dft", "energy_above_hull_meV_per_atom": 0, "band_gap_eV": 5.9, "magnetic_order": "none"}, "notes_on_the_results": {"notes": ["With 2% less and more volume (steps of 0.02 in ln V), and the shape and atoms relaxed, the pressure changes by +1.47 and −1.36 GPa, which is a bulk modulus of 70.8 GPa. Each 1% of volume changes a by 0.43%, b by 0.44% and c by 0.13%.", "The r²SCAN gap changes by +169 meV when squeezed and by −155 meV when stretched, so dE/d ln V is −8.10 eV and dE/dP is 114.5 meV per GPa.", "The least direct gap changes by +166 meV when squeezed and by −158 meV when stretched, so its dE/d ln V is −8.10 eV and its dE/dP is 114.5 meV per GPa."]}, "run_times": {"this_property": ["r²SCAN relaxation in a fixed cell, 6 runs (68 atoms, 54 k-points): from 84 s (4 steps) to 2.8 min (7 steps) on 16 vCPUs (Intel Xeon), summing to 13 min.", "r²SCAN single point with band energies, 3 runs (68 atoms, 12 k-points, bands at 19 k-points): 37 to 40 s each on 16 vCPUs (Intel Xeon), summing to 1.9 min.", "Together these used 4.0 vCPU-hours."]}}